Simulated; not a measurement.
{"property": "core-level binding energies and their shifts (XPS)", "surface": "bare NiSi(010), in the setting Pnma, whose b is the shortest axis", "species": "CoCp(CO)2 (dicarbonyl(cyclopentadienyl)cobalt), adsorbed whole. Its Co is bonded to 2 Ni and 2 Si of the surface; 3 of its C are each bonded to 1 Si of the surface; 3 of its C are each bonded to 1 Ni of the surface. Within the adsorbate 4 Co–C bonds opened.", "structure_from": "r²SCAN+rVV10 in our DFT code relaxed it, after a search with a learned potential. It's the lowest structure found in which the adsorbate stays whole, and its reactions, which may lead lower, weren't searched for. In that functional it lies at -3.53 eV from the clean slab and the free adsorbate.", "series": ["Core levels after adsorption of compounds of Co on bare NiSi(010), in the setting Pnma, whose b is the shortest axis, changing the ligands", "Core levels after adsorption of CoCp(CO)2 on bare silicides and aluminides, changing the compound"], "slab": "The slab was cut from the bulk crystal, with 5 atomic layers. The lowest 2 are held at the bulk's places. Here its cell has 40 Ni, 40 Si, Co, 7 C, 5 H and 2 O in all, on 1.13 nm², which makes 0.89 of the added species per nm². This five-layer slab takes a (1×2) distortion of up to 0.5 Å, which is calculated and not a measured one, and an adsorbate can change it. The clean face is metastable, as a rearranged form of a slab of 80 atoms lies about 0.1 eV lower in r²SCAN+rVV10.", "definition": "A binding energy is the energy that takes one electron out of that atom's core shell, with the other electrons relaxed and the nuclei held, as in the main line of an X-ray photoelectron spectrum (XPS). It counts from the Fermi level. For a shift from a gas, the clean face's work function is added. A shift is this line less the other, so that a positive one is a higher binding energy. Its initial-state part is the change in the depth of the shell's Kohn–Sham level without a hole, and its final-state part is the rest, which is negative where the hole is better screened. Satellites, multiplets and vibrations are left out.", "method": "Plane-wave PAW DFT in VASP 6.6.1, in r²SCAN, RPBE and PBEsol, all on that one structure, with a cutoff of 450 eV, real-space projectors, Gaussian smearing of 0.15 eV, a shifted 3×3 mesh, and the Coulomb kernel cut off across the vacuum. The PAW files are Ni, Si_GW, Co, C, H and O. Each energy is the difference of two self-consistent total energies, with and without the hole (ΔSCF). The hole is spherical and has no spin, and the rest of the core is frozen. The runs have no spin. The electron goes to the Fermi level. Our own classical correction, for a charge and its mirror image with the calculated dipole, takes out the repulsion of the hole's periodic images. Charges are Bader's, from critic2, and count the hole's own. They're only a rough guide to a shift, since a hole makes its atom's basin swell, and the border between two atoms of one element moves easily. So a species' gain of Bader electrons overstates what the hole draws from the slab, most of all where its atom is bonded to the surface. A bond here is a distance within about 0.4 Å of the sum of two covalent radii.", "scale": "The calculation gives only differences, so each functional is made to match one measured line of each element, which no shift depends on: Co 2p3/2 at 778.06 eV from the Fermi level in CoTe₂ (as given by Shelke et al., 2025); C 1s at 290.84 eV in CH4 gas (as given by Wang and Chong, 2025); O 1s at 539.9 eV in H2O gas (as given by Ozaki et al., 2016); Ni 2p3/2 at 852.8 eV from the Fermi level in NiAl (as given by Hsu et al., 1988); Si 2p3/2 at 107.1 eV in SiH4 gas (our estimate from the 107.3 eV that Ozaki et al., 2016 give for Si 2p, which we take for the doublet's centre).", "known_errors": "Our lab check was on faces of metals, clean and with atoms or small molecules. r²SCAN missed 19 measured shifts of the substrate's own top atoms by 0.07 eV on average, or 20% of their mean size (RPBE by 0.06 eV and PBEsol by 0.06 eV), and by 0.1 at most, and had the right sign in 15 of the 15 of 0.2 eV or more. It missed 34 binding energies by 0.20 eV on average, or 0.05% (RPBE by 0.26 eV and PBEsol by 0.27 eV), and by 0.7 at most. In a change of those from one species or surface to another it missed by 0.29 eV, or 23% of the changes' mean size. That met our own marks. It had no case like this one, with such a species on this sort of substrate, so these values' errors may be larger. A transition metal's own line in a compound is less sure: r²SCAN missed 6 measured shifts of Ti, Cr, Fe and Co between gases by 0.45 eV on average, or 18% (HSE06 by 0.30 eV). The scale of Co and Ni is set in a metallic crystal, and carries over to other materials less well. On such scales r²SCAN's binding energies of gases were off from measurements by -0.1 to +0.1 eV for Sn, -1.2 to -0.3 eV for Ti, -1.1 to -0.3 eV for Cr, +0.3 to +0.4 eV for Fe and +0.2 to +0.9 eV for Co (at most 0.3%), and no other element was tested. A distance between such a line and another element's has that error too, and shifts between like compounds should be surer. On the molecules by which we chose the PAW files, r²SCAN's shifts differed on average from those of all-electron PySCF, whose whole core relaxes, by 0.04 eV for Co (5%; 2 molecules; 0.17 eV in the final-state part alone), 0.05 eV for C (1%; 10 molecules; 0.03 eV in the final-state part alone), 0.03 eV for O (2%; 8 molecules; 0.05 eV in the final-state part alone), 0.08 eV for Ni (8%; 3 molecules; 0.23 eV in the final-state part alone) and 0.18 eV for Si (7%; 6 molecules; 0.11 eV in the final-state part alone). In tests on Al, Cu or Ru, a line moved by 0.02 eV on average and 0.07 at most with the holes twice as far apart, at the same coverage (6 holes, in PBEsol); by 0.01 eV on average and 0.02 at most with a finer k-mesh (6 holes, in PBEsol); by 0.04 eV on average and 0.14 at most with a cutoff of 600 eV and exact projectors (6 holes, in r²SCAN). At the top of a tall species the holes' distance moved one by 0.11 eV. No thicker slab of a metal was tested. No shift of a surface species from a free molecule was checked against measurements, and such a one also has the error of the face's vacuum level. The lines are for this coverage, and include the field of the species in the other cells. In three PBEsol tests outside metals, a quarter of the coverage moved a line by 0.14 to 0.37 eV, or 14 to 27% of the species' change to the vacuum level. A line also depends on its structure: bonds 0.02 Å shorter moved one molecule's Hf 4f by 0.22 eV.", "doubts_on_the_structure": ["It counts as whole, but has 4 Co–C bonds stretched by over 18%, and so has gone part of the way to a reaction."], "not_calculated": "The lines of 2 further sorts of atom in or beside the species.", "substrate": {"about": "Its own lines are of a hole in a supercell of 96 atoms of the bulk crystal, at the slab's calculated lattice. The scales' crystals have lattices of their own, so even a pure metal's line can differ a little from the one that sets its scale.", "binding_energy_eV": {"Ni 2p3/2": {"r²SCAN": 853.74, "RPBE": 853.68, "PBEsol": 853.66}, "Si 2p3/2": {"r²SCAN": 99.57, "RPBE": 99.68, "PBEsol": 99.77}}, "clean_face's_work_function_eV": {"r²SCAN": 4.72, "RPBE": 4.54, "PBEsol": 4.73}, "work_function_with_the_species_in_r²SCAN_eV": 4.63}, "lines": [{"line": "Co 2p3/2", "atom": "Co1", "which_is": "Co in CoCp(CO)2, bonded to 3 C, and to 2 Si and 2 Ni of the surface", "atoms_like_it_with_itself": 1, "bond_lengths_ang": {"C": [1.72, 1.82, 2.32], "surface Si": [2.21, 2.24], "surface Ni": [2.5, 2.69]}, "height_over_the_clean_face's_outermost_heavy_atom_ang": 1.3, "binding_energy_eV": {"r²SCAN": 779.0, "RPBE": 779.02, "PBEsol": 779.01}, "shifts": [{"from": "free CoCp(CO)2's Co bonded to 7 C", "eV": {"r²SCAN": -2.76, "RPBE": -2.78, "PBEsol": -2.68}, "initial-state_part_in_r²SCAN_eV": 0.16, "final-state_part_in_r²SCAN_eV": -2.92}], "in_r²SCAN": {"bader_charge_without_and_with_the_hole_e": [0.04, 0.03], "species'_gain_of_bader_electrons_with_the_hole": 0.83, "correction_for_the_hole's_images_already_included_eV": 0.0}}, {"line": "C 1s", "atom": "C2", "which_is": "C in CoCp(CO)2, bonded to H and 2 C, and to Si of the surface", "atoms_like_it_with_itself": 2, "bond_lengths_ang": {"H": [1.1], "C": [1.55, 1.58], "surface Si": [1.91]}, "height_over_the_clean_face's_outermost_heavy_atom_ang": 1.7, "binding_energy_eV": {"r²SCAN": 283.8, "RPBE": 283.87, "PBEsol": 283.98}, "shifts": [{"from": "free CoCp(CO)2's C bonded to H, 2 C and Co", "eV": {"r²SCAN": -2.39, "RPBE": -2.4, "PBEsol": -2.3}, "initial-state_part_in_r²SCAN_eV": -0.06, "final-state_part_in_r²SCAN_eV": -2.33}], "in_r²SCAN": {"bader_charge_without_and_with_the_hole_e": [-0.58, -1.24], "species'_gain_of_bader_electrons_with_the_hole": 0.75, "range_of_the_like_atoms'_initial-state_shifts_from_this_one_eV": [0.0, 0.21], "correction_for_the_hole's_images_already_included_eV": -0.01}}, {"line": "O 1s", "atom": "O3", "which_is": "O in CoCp(CO)2, bonded to C", "atoms_like_it_with_itself": 2, "bond_lengths_ang": {"C": [1.16]}, "height_over_the_clean_face's_outermost_heavy_atom_ang": 3.0, "binding_energy_eV": {"r²SCAN": 531.77, "RPBE": 531.74, "PBEsol": 531.83}, "shifts": [{"from": "free CoCp(CO)2's O bonded to C", "eV": {"r²SCAN": -2.53, "RPBE": -2.59, "PBEsol": -2.52}, "initial-state_part_in_r²SCAN_eV": 0.15, "final-state_part_in_r²SCAN_eV": -2.68}], "in_r²SCAN": {"bader_charge_without_and_with_the_hole_e": [-1.15, -0.74], "species'_gain_of_bader_electrons_with_the_hole": 0.85, "range_of_the_like_atoms'_initial-state_shifts_from_this_one_eV": [0.0, 0.14], "correction_for_the_hole's_images_already_included_eV": -0.02}}, {"line": "C 1s", "atom": "C4", "which_is": "C in CoCp(CO)2, bonded to H and 2 C, and to Ni of the surface", "atoms_like_it_with_itself": 2, "bond_lengths_ang": {"H": [1.08], "C": [1.4, 1.51], "surface Ni": [2.17]}, "height_over_the_clean_face's_outermost_heavy_atom_ang": 1.9, "binding_energy_eV": {"r²SCAN": 284.0, "RPBE": 284.03, "PBEsol": 284.15}, "shifts": [{"from": "free CoCp(CO)2's C bonded to H, 2 C and Co", "eV": {"r²SCAN": -2.19, "RPBE": -2.24, "PBEsol": -2.13}, "initial-state_part_in_r²SCAN_eV": 0.47, "final-state_part_in_r²SCAN_eV": -2.66}], "in_r²SCAN": {"bader_charge_without_and_with_the_hole_e": [-0.14, -1.19], "species'_gain_of_bader_electrons_with_the_hole": 0.84, "range_of_the_like_atoms'_initial-state_shifts_from_this_one_eV": [0.0, 0.08], "correction_for_the_hole's_images_already_included_eV": -0.01}}, {"line": "C 1s", "atom": "C5", "which_is": "C in CoCp(CO)2, bonded to H, 2 C and Co, and to Si of the surface", "atoms_like_it_with_itself": 1, "bond_lengths_ang": {"H": [1.09], "C": [1.51, 1.55], "Co": [2.32], "surface Si": [2.22]}, "height_over_the_clean_face's_outermost_heavy_atom_ang": 2.0, "binding_energy_eV": {"r²SCAN": 283.93, "RPBE": 283.97, "PBEsol": 284.11}, "shifts": [{"from": "free CoCp(CO)2's C bonded to H, 2 C and Co", "eV": {"r²SCAN": -2.26, "RPBE": -2.29, "PBEsol": -2.17}, "initial-state_part_in_r²SCAN_eV": 0.48, "final-state_part_in_r²SCAN_eV": -2.74}], "in_r²SCAN": {"bader_charge_without_and_with_the_hole_e": [-0.34, -1.14], "species'_gain_of_bader_electrons_with_the_hole": 0.86, "correction_for_the_hole's_images_already_included_eV": -0.01}}, {"line": "C 1s", "atom": "C6", "which_is": "C in CoCp(CO)2, bonded to O and Co, and to Ni of the surface", "atoms_like_it_with_itself": 1, "bond_lengths_ang": {"O": [1.16], "Co": [1.82], "surface Ni": [2.07]}, "height_over_the_clean_face's_outermost_heavy_atom_ang": 2.1, "binding_energy_eV": {"r²SCAN": 285.71, "RPBE": 285.59, "PBEsol": 285.81}, "shifts": [{"from": "free CoCp(CO)2's C bonded to O and Co", "eV": {"r²SCAN": -2.39, "RPBE": -2.41, "PBEsol": -2.32}, "initial-state_part_in_r²SCAN_eV": 0.37, "final-state_part_in_r²SCAN_eV": -2.76}], "in_r²SCAN": {"bader_charge_without_and_with_the_hole_e": [0.83, 0.2], "species'_gain_of_bader_electrons_with_the_hole": 0.95, "correction_for_the_hole's_images_already_included_eV": 0.0}}, {"line": "C 1s", "atom": "C7", "which_is": "C in CoCp(CO)2, bonded to O and Co", "atoms_like_it_with_itself": 1, "bond_lengths_ang": {"O": [1.15], "Co": [1.72]}, "height_over_the_clean_face's_outermost_heavy_atom_ang": 2.3, "binding_energy_eV": {"r²SCAN": 285.88, "RPBE": 285.71, "PBEsol": 285.92}, "shifts": [{"from": "free CoCp(CO)2's C bonded to O and Co", "eV": {"r²SCAN": -2.23, "RPBE": -2.3, "PBEsol": -2.22}, "initial-state_part_in_r²SCAN_eV": 0.32, "final-state_part_in_r²SCAN_eV": -2.55}], "in_r²SCAN": {"bader_charge_without_and_with_the_hole_e": [0.92, 0.28], "species'_gain_of_bader_electrons_with_the_hole": 0.91, "correction_for_the_hole's_images_already_included_eV": -0.01}}, {"line": "Ni 2p3/2", "atom": "Ni8", "which_is": "surface Ni bonded to 4 Si, and to 2 C of the species", "atoms_like_it_with_itself": 1, "bond_lengths_ang": {"Si": [2.26, 2.28, 2.34, 2.39], "species C": [2.11, 2.17]}, "height_over_the_clean_face's_outermost_heavy_atom_ang": 0.2, "binding_energy_eV": {"r²SCAN": 853.16, "RPBE": 853.13, "PBEsol": 853.12}, "shifts": [{"from": "the substrate's own line", "eV": {"r²SCAN": -0.58, "RPBE": -0.55, "PBEsol": -0.54}, "initial-state_part_in_r²SCAN_eV": -0.57, "final-state_part_in_r²SCAN_eV": -0.01}], "in_r²SCAN": {"bader_charge_without_and_with_the_hole_e": [-0.29, 0.03], "correction_for_the_hole's_images_already_included_eV": 0.0}}, {"line": "Si 2p3/2", "atom": "Si9", "which_is": "surface Si bonded to 4 Ni, and to C and Co of the species", "atoms_like_it_with_itself": 1, "bond_lengths_ang": {"Ni": [2.28, 2.4, 2.42, 2.42], "species C": [2.22], "species Co": [2.24]}, "height_over_the_clean_face's_outermost_heavy_atom_ang": 0.2, "binding_energy_eV": {"r²SCAN": 99.44, "RPBE": 99.54, "PBEsol": 99.64}, "shifts": [{"from": "the substrate's own line", "eV": {"r²SCAN": -0.13, "RPBE": -0.13, "PBEsol": -0.12}, "initial-state_part_in_r²SCAN_eV": -0.15, "final-state_part_in_r²SCAN_eV": 0.02}], "in_r²SCAN": {"bader_charge_without_and_with_the_hole_e": [0.72, -0.1], "correction_for_the_hole's_images_already_included_eV": 0.0}}, {"line": "Ni 2p3/2", "atom": "Ni10", "which_is": "surface Ni bonded to 4 Si, and to C and Co of the species", "atoms_like_it_with_itself": 1, "bond_lengths_ang": {"Si": [2.26, 2.29, 2.3, 2.33], "species C": [2.07], "species Co": [2.5]}, "height_over_the_clean_face's_outermost_heavy_atom_ang": 0.1, "binding_energy_eV": {"r²SCAN": 853.05, "RPBE": 853.02, "PBEsol": 853.02}, "shifts": [{"from": "the substrate's own line", "eV": {"r²SCAN": -0.69, "RPBE": -0.66, "PBEsol": -0.64}, "initial-state_part_in_r²SCAN_eV": -0.71, "final-state_part_in_r²SCAN_eV": 0.02}], "in_r²SCAN": {"bader_charge_without_and_with_the_hole_e": [-0.34, 0.01], "correction_for_the_hole's_images_already_included_eV": 0.0}}, {"line": "Ni 2p3/2", "atom": "Ni11", "which_is": "surface Ni bonded to 6 Si, and to Co of the species", "atoms_like_it_with_itself": 1, "bond_lengths_ang": {"Si": [2.28, 2.32, 2.37, 2.37, 2.4, 2.45], "species Co": [2.69]}, "height_over_the_clean_face's_outermost_heavy_atom_ang": -1.4, "binding_energy_eV": {"r²SCAN": 853.42, "RPBE": 853.37, "PBEsol": 853.36}, "shifts": [{"from": "the substrate's own line", "eV": {"r²SCAN": -0.32, "RPBE": -0.31, "PBEsol": -0.31}, "initial-state_part_in_r²SCAN_eV": -0.24, "final-state_part_in_r²SCAN_eV": -0.08}], "in_r²SCAN": {"bader_charge_without_and_with_the_hole_e": [-0.49, -0.09], "correction_for_the_hole's_images_already_included_eV": 0.0}}], "agreement_of_the_functionals": {"shifts_whose_sign_they_agree_on": 11, "shifts_whose_sign_they_disagree_on": 0, "their_mean_span": "0.07 eV, or 4% of the shifts' mean size"}, "clean_face's_top_atoms'_binding_energies_in_r²SCAN_eV": ["Si bonded to 4 Ni and Si, 0.0 Å deep: 98.99", "Ni bonded to 4 Si, 0.0 Å deep: 852.90", "Si bonded to 5 Ni, 0.0 Å deep: 99.49", "Ni bonded to 5 Si, 0.1 Å deep: 852.82", "Ni bonded to 6 Si, 1.4 Å deep: 853.49", "Si bonded to 6 Ni and Si, 1.7 Å deep: 99.35", "Ni bonded to 6 Si, 2.0 Å deep: 853.55"], "structure": {"about": "In Å, with z along the outward normal. The atoms with lines are numbered, and the rest of the species and the slab's nearest atoms follow.", "cell_ang": [[10.179, 0.0, 0.0], [0.0, 11.095, 0.0], [0.0, 0.0, 20.0]], "atoms": ["Co1 0.00 0.00 0.00", "C2 -3.36 -0.24 0.36", "O3 -0.89 2.20 1.67", "C4 -3.72 -2.61 0.62", "C5 -2.01 -0.92 0.69", "C6 -0.51 1.58 0.76", "C7 1.07 -0.91 1.00", "Ni8 -2.60 -3.28 -1.12", "Si9 -0.96 -1.69 -1.11", "Ni10 -0.08 2.21 -1.16", "Ni11 0.08 -0.20 -2.68", "C -4.49 -1.34 0.40", "C -2.35 -2.39 0.78", "H -5.15 -1.17 1.26", "H -4.21 -3.49 1.02", "H -1.69 -3.08 1.30", "H -1.60 -0.59 1.64", "H -3.56 0.51 1.14", "O 1.81 -1.52 1.64", "Si -3.46 0.73 -1.28", "Si -5.70 -1.70 -1.15", "Si 1.70 0.74 -1.22", "Si 0.91 3.23 -2.92", "Si -1.64 -4.23 -2.93", "Si -1.54 1.40 -2.73", "Si -0.81 -1.34 -4.49", "Si -0.78 4.42 -1.35", "Si -4.02 -2.46 -2.78", "Si 1.02 -2.37 -2.73", "Si -3.31 -5.55 -1.37", "Ni -2.44 -0.82 -2.81", "Ni -0.01 -3.89 -1.43", "Si 1.69 0.30 -4.47", "Ni -5.06 -4.04 -1.44", "Ni -2.60 2.99 -1.43", "Ni 2.70 -0.82 -2.66", "Ni 0.02 1.84 -4.54", "Ni 2.58 2.86 -1.48", "Ni -4.96 -0.20 -2.81", "Ni -5.13 2.26 -1.38", "Ni 2.64 -3.12 -1.34", "Ni -2.51 -2.85 -4.57", "Ni 0.12 -0.17 -6.23"]}, "run_times": ["the ground state of a slab in VASP, in PBEsol and then RPBE and then r²SCAN (95 atoms): 1,312 s on 16 vCPUs (Intel Xeon).", "a core hole of a slab in VASP, in PBEsol and then RPBE and then r²SCAN, 11 runs (95 atoms): 1,130 to 2,814 s each on 16 vCPUs (AMD EPYC, Intel Xeon)."]}